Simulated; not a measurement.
{"formula": "CrAg8", "space_group": "I4/mmm", "property": "orbital make-up of the electronic states", "method": {"name": "r²SCAN, with Löwdin's projections of the states", "program": "our DFT code", "known_error": "In our tests on 61 crystals, our DFT code and VASP agreed within 0.05 eV on a centre and 1 point on a share nine times in ten, but another choice of orbitals often changes a share by 10 to 60% of itself, and typically moves a centre by 0.1 eV, or by 0.3 for an early metal's d and 0.7 for a metal's p."}, "notes": ["Our DFT code projects the states on free atoms' orbitals, made orthogonal by Löwdin's method, and our own script averages over energy, so counts and shares are approximate.", "A shell's centre is the mean energy of the middle 80% of its filled states, over all its element's atoms, and its marks are the means around their 10% and 90% points. Its count includes its share of the bonds, so a formally empty shell has one too.", "Energies are from the Fermi level, and states are counted down to −12 eV, or −17 for Cr 3d. A shell may have gaps between its marks, so its centre is a mean and needn't be a level. Weight in a distant band can pull a mark far out, and the centre too.", "Densities of states are of both spins, and are converged to about 5%, except beside narrow peaks and in dips. Those at the Fermi level are averaged over about 0.1 eV, so beside a steep edge they take in its tail.", "The remaining notes are on the crystal's structure and ground state.", "r²SCAN puts the magnetic metals Cr, Fe and Co too low in energy beside many of their compounds, so one that has been made can seem unstable, most of all where that element is among its competing phases.", "r²SCAN can give a metal moments that are too large, or that the real one lacks, and can choose the wrong order."], "caution": "Some of these results are doubtful; see the notes after them.", "values": {"filled_shells": {"Cr 3d": {"electrons_per_atom": 5.0, "centre_eV": -1.47, "lower_mark_eV": -4.1, "upper_mark_eV": -0.8}, "Ag 4d": {"electrons_per_atom": 9.9, "centre_eV": -4.84, "lower_mark_eV": -6.2, "upper_mark_eV": -3.5}}, "states_at_the_fermi_level_per_eV_per_atom": 0.26, "mean_states_per_eV_per_atom_in_ranges_from_the_fermi_level": {"−1.5 to 0 eV": 0.51, "−0.3 to 0 eV": 0.26, "0 to 0.3 eV": 0.27, "0 to 1.5 eV": 0.29}, "shares_at_the_fermi_level_percent": {"Ag 4d": 12, "Cr 3d": 10, "the rest": 78}, "states_at_the_fermi_level_per_eV_per_atom_of_its_element": {"Cr 3d": 0.24, "Ag 4d": 0.036}}, "structure": {"cell": {"a": 8.701, "c": 4.094}, "sites": [["Cr", "2a", 0, 0, 0], ["Ag", "8h", 0.3341, 0.3341, 0], ["Ag", "8i", 0.3325, 0, 0]], "relaxed_in": "r²SCAN", "starting_structure": "a calculated one from the Alexandria database"}, "ground_state": {"method": "r²SCAN", "program": "our DFT code", "energy_above_hull_meV_per_atom": 74, "magnetic_order": "ferromagnetic"}, "notes_on_the_results": {"notes": ["Within 1.5 eV of the Fermi level the density of states, per eV and atom and averaged over about 0.1 eV, is highest (1.10) at −1.20 eV. It stays above half of that from −1.43 to −0.88 eV. Within 1.5 eV of the Fermi level it is lowest (0.26) at −0.15 eV.", "The rest of the states lies in shells that aren't named, such as most elements' outer s, or in no orbital, as between the atoms. At the Fermi level it is so large that the named shells are a poor description. Most metals' empty p shells aren't projected on, so their neighbours' counts and shares take in part of that weight."]}, "run_times": {"this_property": ["Our DFT code, r²SCAN single point with density of states, 2 runs (9 atoms, 18×18×18 k-mesh for the density of states, spin-polarised): 1.9 min (10×10×10 k-mesh) and 3.8 min (15×15×15 k-mesh) on 16 vCPUs (Intel Xeon)."]}}